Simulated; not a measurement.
{"material": "amorphous B₀.₈Ta₀.₂O₁.₇ on GaN", "family": "amorphous insulators on GaN and silicon carbide", "design": {"channel": "GaN", "host": "B", "guest": "Ta", "share": 0.2, "nitrogen": 0}, "what": "band alignment of amorphous B₀.₈Ta₀.₂O₁.₇ on GaN(0001)", "method": "The line-up is the mean of 10 stacks in r²SCAN, and the insulator's edges are the median of 6 vibrating cells in dielectric-dependent PBE0. All were quenched with the learned potential PET-MAD. The channel's edges are HSE06's, with spin–orbit coupling. The code is our DFT code, but for the channel's lattice and spin–orbit shift and the permittivity, which are VASP's. The interfaces are abrupt, with no interlayer. A stack has a gap if r²SCAN gives it over 0.3 eV at its one k-point. The others are averaged in, and the barriers are unsound if they are the majority. The optical permittivity is from r²SCAN in VASP.", "check_against_measurements": {"summary": "Barriers for holes were compared with 18 photoemission values from three groups, mostly of simple oxides on GaN. A change of insulator within one group's values was 0.63 eV off, against 1.03 eV for predicting no change, but among the metal oxides alone it was hardly better than predicting no change. Barriers for electrons failed the same check (1.6 eV off, no better than no change), and oxynitrides, the interface's own dipole and the other properties are unchecked.", "properties": {"barrier for holes": {"bar": "missed, with an error in a change of 0.63 eV, where 0.5 was allowed and predicting no change gives 1.03", "least_change_taken_as_resolved": "0.65 eV"}}, "failed": {"barrier for electrons": "an error in a change of 1.63 eV, against a bar of 0.50 and 1.60 for predicting no change"}}, "known_limit": "Against 12 measured cases on GaN and SiC, ten of this method's conduction edges were within about 0.8 eV, as often high as low. MgO's was about 3 eV too low, and that of an oxide of Al and Ti 1.5 eV too high. So a change in the barrier for electrons between insulators was no better than predicting none.", "caveats": ["By our own rule, a cell is partly crystallised if its cations' strongest Bragg peak is over half a perfect crystal's. Glassy ones have 0.15 to 0.4 of it, and some lie between.", "The hybrid's gaps of these glasses can miss those of real films by about 2 eV either way. Silica's is 9.9 eV against a measured 8.9 (Afanas'ev and Stesmans, 2000), and MgO's barriers on GaN are 2.3 eV for holes and 0.1 for electrons, against a measured 1.2 and 2.8 (Supardan and colleagues, 2019)."], "percent_of_stacks_with_a_gap": 100.0, "channel_gap_ev": 3.154, "values": {"electron_barrier_ev": 2.335, "hole_barrier_ev": 2.038, "insulator_gap_ev": 7.527, "density_g_cm3": 3.097, "optical_permittivity": 2.491}, "standard_errors_of_sampling": {"electron_barrier_ev": 0.153, "hole_barrier_ev": 0.146, "insulator_gap_ev": 0.104, "density_g_cm3": 0.057, "optical_permittivity": 0.048}, "partly_crystallised_but_counted_with_the_rest": {"stacks": "0 of 10", "cells_of_the_glass": "0 of 6"}, "definitions": "The barrier for holes is the channel's valence edge less the insulator's, and that for electrons is the insulator's conduction edge less the channel's. By our own rule, the glass's valence edge passes over one filled level for every 20 anions, which in oxides usually puts it 0.2 to 0.7 eV under the highest, and with nitrogen can put it further. Its conduction edge passes over up to as many empty levels that are spread over fewer than ten atoms.", "run_times": ["r²SCAN and HSE06 on the channel's crystal in our DFT code (4 atoms): 11 s on 16 vCPUs (Intel Xeon).", "melt, quench and vibrations of the glass with PET-MAD, 6 runs (119 atoms): 3,123 to 4,122 s each on 4 vCPUs (AMD EPYC).", "r²SCAN relaxation of the glass in our DFT code, 6 runs (119 atoms): 272 to 992 s each on 16 vCPUs (AMD EPYC, Intel Xeon).", "levels of the glass in our DFT code, once with HSE06 and twice with dielectric-dependent PBE0, 6 runs (119 atoms): 239 to 774 s each on 16 vCPUs (AMD EPYC, Intel Xeon).", "melt and quench of the insulator on the channel with PET-MAD, 10 runs (301 atoms): 1,010 to 2,274 s each on 16 vCPUs (AMD EPYC, Intel Xeon).", "r²SCAN relaxation of the stack in our DFT code, 10 runs (391 atoms): 358 to 926 s each on 16 vCPUs (AMD EPYC, Intel Xeon)."]}